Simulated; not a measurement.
{"series": "on several surfaces: first ZrI₄ binds at X–H and loses I as HI; and in this step the grafted group loses I as HI to another X–H", "what_changes": "the surface", "about": "These values are gathered from the members' own records, and the series may have further members that aren't given here. A pair of members is compared in the methods that have both. The methods disagree on it if two put it in opposite orders, each by more than any stated margin, and it's otherwise too close to tell if one is within that margin. Signs are counted likewise. A percentage is null where the mean size is within the margin. Agreement between methods doesn't show that they're right.", "quantities": [{"quantity": "the barrier from the lowest earlier minimum on the surface to the saddle, in eV", "methods_and_checks": [{"for": ["amorphous SiO₂ with 4.1 OH per nm²"], "about": "Plane-wave PAW DFT on slabs in VASP 6.6.1, with no zero-point terms. A learned potential proposed the structures, r²SCAN+rVV10 converged them, and any other method is a single point on those. This sort of step missed our check against measurements. Against 4 measured apparent activation energies, of silanes with silica's OH and of water with Al–CH₃, with zero-point terms added, r²SCAN+rVV10 was off by 0.27 eV on average (31% of their mean size), and too low in 2. On the same structures the error was 0.26 eV (30%) in HSE06-D3(BJ), 0.28 eV (33%) in rev-vdW-DF2, 0.48 eV (56%) in RPBE. Of 5 differences over 0.3 eV between those cases, r²SCAN+rVV10 had the right sign in 3, and was off by 0.45 eV (55%) on average. One reference was measured in supercritical CO₂, and one is our slope through two measured rates. No barrier of a metal precursor, or on a nitride, was checked. As a rough test of energies, one molecule's ligand exchanges in r²SCAN+rVV10 released this share of a whole cycle's measured heat, which includes the film's condensation: 72% for Al₂O₃. These checks, and any counts of repeated searches, are from calculations in our DFT code, another code. On our DFT code's structures for 81 cases, VASP's barriers and energies differed from that code's by a mean 0.016 eV in r²SCAN+rVV10 (1.4% of their mean size), by 0.009 eV or less in HSE06-D3(BJ) and RPBE (under 1%), and by 0.031 eV in rev-vdW-DF2 (3%). In the 38 quickest of 64 cases that were repeated whole, r²SCAN+rVV10's values differed by a median 0.013 eV (1%). But three of those searches ended with another path or site, and had values up to fourfold, or 1.5 eV, apart. RPBE has no dispersion term, so can put a state that dispersion binds, as it does a large adsorbed molecule, far too high. The methods' agreement is therefore also counted without it. A value “on a cluster” is a hybrid's on the slab, corrected to the named method on a cluster that is cut from it, and so isn't independent of that hybrid's."}, {"for": ["hydroxylated monoclinic ZrO₂(-111), with 4.5 bridging OH per nm²"], "about": "Plane-wave PAW DFT on slabs in VASP 6.6.1, with no zero-point terms. A learned potential proposed the structures, r²SCAN+rVV10 converged them, and any other method is a single point on those. This sort of step missed our check against measurements. Against 4 measured apparent activation energies, of silanes with silica's OH and of water with Al–CH₃, with zero-point terms added, r²SCAN+rVV10 was off by 0.27 eV on average (31% of their mean size), and too low in 2. On the same structures the error was 0.26 eV (30%) in HSE06-D3(BJ), 0.28 eV (33%) in rev-vdW-DF2, 0.48 eV (56%) in RPBE. Of 5 differences over 0.3 eV between those cases, r²SCAN+rVV10 had the right sign in 3, and was off by 0.45 eV (55%) on average. One reference was measured in supercritical CO₂, and one is our slope through two measured rates. No barrier of a metal precursor, or on a nitride, was checked. As a rough test of energies, one molecule's ligand exchanges in r²SCAN+rVV10 released this share of a whole cycle's measured heat, which includes the film's condensation: 72% for Al₂O₃. These checks, and any counts of repeated searches, are from calculations in our DFT code, another code. On our DFT code's structures for 81 cases, VASP's barriers and energies differed from that code's by a mean 0.016 eV in r²SCAN+rVV10 (1.4% of their mean size), by 0.009 eV or less in HSE06-D3(BJ) and RPBE (under 1%), and by 0.031 eV in rev-vdW-DF2 (3%). In the 38 quickest of 64 cases that were repeated whole, r²SCAN+rVV10's values differed by a median 0.013 eV (1%). But three of those searches ended with another path or site, and had values up to fourfold, or 1.5 eV, apart. RPBE has no dispersion term, so can put a state that dispersion binds, as it does a large adsorbed molecule, far too high. The methods' agreement is therefore also counted without it."}], "members": [{"member": "amorphous SiO₂ with 4.1 OH per nm²", "note": "Its first exchange was kept to paired silanols, and so may be at another site than that exchange's own record has. It lies at whichever site of one amorphous patch its own search chose, so a difference from another member can be that of their sites.", "r²SCAN+rVV10": 0.76, "CCSD(T) on a cluster": 0.91, "HSE06-D3(BJ)": 0.84, "rev-vdW-DF2": 0.7, "RPBE": 0.64, "ωB97M-V on a cluster": 0.94}, {"member": "hydroxylated monoclinic ZrO₂(-111), with 4.5 bridging OH per nm²", "note": "Its own record lists a doubt. Its step draws two distant sites together, and its energies may be far lower at a closer pair. Its largest rise ends at a product far above its lowest. Its saddle is very loose, or another motion's.", "r²SCAN+rVV10": 1.94, "HSE06-D3(BJ)": 2.01, "rev-vdW-DF2": 1.73, "RPBE": 1.27}], "agreement": {"margin": 0.03, "all methods but CCSD(T) on a cluster and RPBE and ωB97M-V on a cluster": {"on_each_member's_sign": {"agree": 2, "disagree": 0}, "on_each_pair's_order": {"agree": 1, "disagree": 0}}, "all methods": {"on_each_member's_sign": {"agree": 2, "disagree": 0}, "on_each_pair's_order": {"agree": 1, "disagree": 0}}, "HSE06-D3(BJ) against r²SCAN+rVV10": {"on_each_member's_sign": {"agree": 2, "disagree": 0}, "on_each_pair's_order": {"agree": 1, "disagree": 0}, "mean_difference": 0.075, "mean_absolute_difference_as_percent_of_the_mean_size": 5.6, "mean_absolute_difference_in_changes_between_members_as_percent_of_their_mean_size": 0.8}, "rev-vdW-DF2 against r²SCAN+rVV10": {"on_each_member's_sign": {"agree": 2, "disagree": 0}, "on_each_pair's_order": {"agree": 1, "disagree": 0}, "mean_difference": -0.135, "mean_absolute_difference_as_percent_of_the_mean_size": 10.0, "mean_absolute_difference_in_changes_between_members_as_percent_of_their_mean_size": 12.7}, "RPBE against r²SCAN+rVV10": {"on_each_member's_sign": {"agree": 2, "disagree": 0}, "on_each_pair's_order": {"agree": 1, "disagree": 0}, "mean_difference": -0.395, "mean_absolute_difference_as_percent_of_the_mean_size": 29.3, "mean_absolute_difference_in_changes_between_members_as_percent_of_their_mean_size": 46.6}}}, {"quantity": "the largest rise on the whole way from the reactants to the products, any desorption included, in eV", "methods_and_checks": [{"for": ["amorphous SiO₂ with 4.1 OH per nm²"], "about": "Plane-wave PAW DFT on slabs in VASP 6.6.1, with no zero-point terms. A learned potential proposed the structures, r²SCAN+rVV10 converged them, and any other method is a single point on those. This sort of step missed our check against measurements. Against 4 measured apparent activation energies, of silanes with silica's OH and of water with Al–CH₃, with zero-point terms added, r²SCAN+rVV10 was off by 0.27 eV on average (31% of their mean size), and too low in 2. On the same structures the error was 0.26 eV (30%) in HSE06-D3(BJ), 0.28 eV (33%) in rev-vdW-DF2, 0.48 eV (56%) in RPBE. Of 5 differences over 0.3 eV between those cases, r²SCAN+rVV10 had the right sign in 3, and was off by 0.45 eV (55%) on average. One reference was measured in supercritical CO₂, and one is our slope through two measured rates. No barrier of a metal precursor, or on a nitride, was checked. As a rough test of energies, one molecule's ligand exchanges in r²SCAN+rVV10 released this share of a whole cycle's measured heat, which includes the film's condensation: 72% for Al₂O₃. These checks, and any counts of repeated searches, are from calculations in our DFT code, another code. On our DFT code's structures for 81 cases, VASP's barriers and energies differed from that code's by a mean 0.016 eV in r²SCAN+rVV10 (1.4% of their mean size), by 0.009 eV or less in HSE06-D3(BJ) and RPBE (under 1%), and by 0.031 eV in rev-vdW-DF2 (3%). In the 38 quickest of 64 cases that were repeated whole, r²SCAN+rVV10's values differed by a median 0.013 eV (1%). But three of those searches ended with another path or site, and had values up to fourfold, or 1.5 eV, apart. RPBE has no dispersion term, so can put a state that dispersion binds, as it does a large adsorbed molecule, far too high. The methods' agreement is therefore also counted without it. A value “on a cluster” is a hybrid's on the slab, corrected to the named method on a cluster that is cut from it, and so isn't independent of that hybrid's."}, {"for": ["hydroxylated monoclinic ZrO₂(-111), with 4.5 bridging OH per nm²"], "about": "Plane-wave PAW DFT on slabs in VASP 6.6.1, with no zero-point terms. A learned potential proposed the structures, r²SCAN+rVV10 converged them, and any other method is a single point on those. This sort of step missed our check against measurements. Against 4 measured apparent activation energies, of silanes with silica's OH and of water with Al–CH₃, with zero-point terms added, r²SCAN+rVV10 was off by 0.27 eV on average (31% of their mean size), and too low in 2. On the same structures the error was 0.26 eV (30%) in HSE06-D3(BJ), 0.28 eV (33%) in rev-vdW-DF2, 0.48 eV (56%) in RPBE. Of 5 differences over 0.3 eV between those cases, r²SCAN+rVV10 had the right sign in 3, and was off by 0.45 eV (55%) on average. One reference was measured in supercritical CO₂, and one is our slope through two measured rates. No barrier of a metal precursor, or on a nitride, was checked. As a rough test of energies, one molecule's ligand exchanges in r²SCAN+rVV10 released this share of a whole cycle's measured heat, which includes the film's condensation: 72% for Al₂O₃. These checks, and any counts of repeated searches, are from calculations in our DFT code, another code. On our DFT code's structures for 81 cases, VASP's barriers and energies differed from that code's by a mean 0.016 eV in r²SCAN+rVV10 (1.4% of their mean size), by 0.009 eV or less in HSE06-D3(BJ) and RPBE (under 1%), and by 0.031 eV in rev-vdW-DF2 (3%). In the 38 quickest of 64 cases that were repeated whole, r²SCAN+rVV10's values differed by a median 0.013 eV (1%). But three of those searches ended with another path or site, and had values up to fourfold, or 1.5 eV, apart. RPBE has no dispersion term, so can put a state that dispersion binds, as it does a large adsorbed molecule, far too high. The methods' agreement is therefore also counted without it."}], "members": [{"member": "amorphous SiO₂ with 4.1 OH per nm²", "note": "Its first exchange was kept to paired silanols, and so may be at another site than that exchange's own record has. It lies at whichever site of one amorphous patch its own search chose, so a difference from another member can be that of their sites.", "r²SCAN+rVV10": 0.76, "CCSD(T) on a cluster": 0.91, "HSE06-D3(BJ)": 0.84, "rev-vdW-DF2": 0.7, "RPBE": 0.64, "ωB97M-V on a cluster": 0.94}, {"member": "hydroxylated monoclinic ZrO₂(-111), with 4.5 bridging OH per nm²", "note": "Its own record lists a doubt. Its step draws two distant sites together, and its energies may be far lower at a closer pair. Its largest rise ends at a product far above its lowest.", "r²SCAN+rVV10": 2.44, "HSE06-D3(BJ)": 2.67, "rev-vdW-DF2": 2.21, "RPBE": 1.32}], "agreement": {"margin": 0.03, "all methods but CCSD(T) on a cluster and RPBE and ωB97M-V on a cluster": {"on_each_member's_sign": {"agree": 2, "disagree": 0}, "on_each_pair's_order": {"agree": 1, "disagree": 0}}, "all methods": {"on_each_member's_sign": {"agree": 2, "disagree": 0}, "on_each_pair's_order": {"agree": 1, "disagree": 0}}, "HSE06-D3(BJ) against r²SCAN+rVV10": {"on_each_member's_sign": {"agree": 2, "disagree": 0}, "on_each_pair's_order": {"agree": 1, "disagree": 0}, "mean_difference": 0.155, "mean_absolute_difference_as_percent_of_the_mean_size": 9.7, "mean_absolute_difference_in_changes_between_members_as_percent_of_their_mean_size": 8.9}, "rev-vdW-DF2 against r²SCAN+rVV10": {"on_each_member's_sign": {"agree": 2, "disagree": 0}, "on_each_pair's_order": {"agree": 1, "disagree": 0}, "mean_difference": -0.145, "mean_absolute_difference_as_percent_of_the_mean_size": 9.1, "mean_absolute_difference_in_changes_between_members_as_percent_of_their_mean_size": 10.1}, "RPBE against r²SCAN+rVV10": {"on_each_member's_sign": {"agree": 2, "disagree": 0}, "on_each_pair's_order": {"agree": 1, "disagree": 0}, "mean_difference": -0.62, "mean_absolute_difference_as_percent_of_the_mean_size": 38.7, "mean_absolute_difference_in_changes_between_members_as_percent_of_their_mean_size": 59.5}}}, {"quantity": "the reaction energy, in eV"}]}